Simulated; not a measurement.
{"material": "amorphous SiO₂/largely crystalline HfO₂ with an oxide layer of 50% Lu and 50% Sc", "family": "dipole layers between amorphous silica and largely crystalline hafnia", "design": {"dopant": "Sc", "codopant": "Lu", "share": 50}, "added_cations_1e14_per_cm2": {"Lu": 3.63, "Sc": 3.63}, "method": "Learned potentials made this structure. NEP89 quenched the two films, and PET-MAD relaxed them, and then, with every mass set to 25 u, melted the middle of the stack at 5000 K, held it at 3200 K for 4.5 ps, cooled it to 1400 K in 9 ps and then to 100 K, and relaxed it. r²SCAN at 500 eV (PAW, Γ point, dipole correction) then relaxed it for up to 12 steps, towards 0.12 eV/Å. Atoms tagged 0 stayed where the potentials put them, and those tagged 2 moved as one body. The undoped stacks' and crystalline oxides' values were calculated beforehand in the DFT code, with the same PAW files. A threshold shift is the vacuum step of a blank, which is the same stack with a layer of HfO₂, less this stack's.", "check_against_measurements": "This method missed its check: for six elements, differences between mean shifts were 0.32 V off, where 0.25 was allowed and predicting no change gives 0.44. That supports a large change's direction, and not its size. The other quantities are unchecked. No measured shift was compared for Lu. Measured with Sc alone, in other stacks: −0.05 V for a whole film of its oxide, with fixed charge taken out (Adachi et al., ECS Transactions 11(4), 157, 2007).", "limits": "There is no silicon channel, gate metal or fixed charge, and the layer was put at the interface by hand. The potentials have no explicit long-range electrostatics. PET-MAD's energies favour large dipoles more than r²SCAN's do, so it probably exaggerates differences between layers. The slab's free faces can set its gap. The melt's height is fixed by an assumed volume for each oxide, which the added thickness mostly repeats.", "note": "This is one small glass. Its step scatters from glass to glass by 0.6 to 1.2 V, depending on the layer, so only the mean of many is a prediction. A state's shares are as the DFT code divides it among the atoms, and another division would give other shares.", "zero_of_the_shifts": "The blank only adds HfO₂ to HfO₂, which should shift nothing, yet its vacuum step lies 0.26 ± 0.05 V from that of the stack with no layer, for an unknown cause. So the zero of these shifts is unsure by about that much, and those from the blank were mostly more negative than the measured ones. This layer's mean shift is negative from the blank and positive from the stack with no layer, so the calculation doesn't show which way it moves a threshold.", "threshold_shift_of_all_cells_V": {"mean": -0.151, "standard_error": 0.079, "cells": 128, "mean_from_the_stack_with_no_layer": 0.113}, "r2SCAN": {"vacuum_step_hafnia_less_silica_eV": -0.887, "slab_gap_eV": 4.223, "highest_filled_state_shares": {"Si": 0.0, "O": 0.96, "Hf": 0.04, "Lu": 0.0, "Sc": 0.0}, "lowest_empty_state_shares": {"Si": 0.0, "O": 0.37, "Hf": 0.42, "Lu": 0.01, "Sc": 0.2}, "threshold_shift_V": -0.966, "largest_force_left_eV_per_angstrom": 0.096, "dopants": {"Lu": {"effective_coordination_number": 5.42, "oxygen_bond_angstrom": 2.205, "share_of_its_oxygens_on_Si": 0.26, "share_of_its_oxygens_on_Hf": 0.74}, "Sc": {"effective_coordination_number": 4.68, "oxygen_bond_angstrom": 2.069, "share_of_its_oxygens_on_Si": 0.18, "share_of_its_oxygens_on_Hf": 0.76}}, "Si_O_Si_bridges": 44, "oxygens_on_one_Si": 8, "O_O_bonds": 0}, "structure_from_the_learned_potentials": {"cell_angstrom": [10.5, 10.5, 29.0], "elements": "Si Si Si O O O O O Si O O O O O O O O O Si O Si O O O Si O O O O O Si O Si O O Si Si O Si Si Si O O O Si O O O Si O O Si O Si Si O O O O O O O O Si O O O Si Si O Si Si Hf O O Hf Hf O Hf O O O O O O Hf O Hf O Hf Hf O O Hf Hf O O O O Hf O O Hf O O O O Hf Hf Hf O Hf O O O O O Hf O O O O O Hf O Hf Hf O Hf O O O Hf O Hf O O O O O Hf O O O Lu O O Sc O O O O Lu O Sc O Sc O Lu O Sc O O Lu", "tags": "10100011001001011011010010101011010110001111011001101101000110010101100012212221222112122222121212221112112111221111212111212122111122222121112111111111111111111111", "positions_angstrom": [[4.762, 8.034, 11.614], [5.356, 6.507, 5.986], [3.743, 1.513, 9.491], [4.18, 5.397, 5.825], [1.628, 4.806, 5.753], [1.114, 8.47, 7.92], [2.55, 2.666, 9.45], [5.349, 3.766, 12.199], [8.049, 5.33, 6.198], [6.78, 2.412, 8.651], [5.571, 10.4, 15.393], [6.089, 2.103, 6.134], [2.906, 4.525, 8.049], [2.224, 2.682, 12.674], [0.042, 10.028, 6.121], [6.422, 4.908, 10.09], [5.2, 6.48, 12.045], [6.75, 5.894, 5.393], [2.876, 5.571, 9.269], [5.44, 9.073, 12.664], [1.043, 8.726, 6.328], [5.233, 8.133, 10.034], [2.514, 9.02, 5.769], [9.442, 9.755, 8.454], [1.343, 1.553, 9.37], [4.476, 9.098, 7.672], [3.112, 8.323, 11.779], [7.927, 3.803, 6.706], [1.114, 9.76, 12.787], [8.487, 1.21, 6.903], [7.441, 3.684, 9.707], [0.448, 1.908, 10.692], [0.017, 8.71, 9.078], [0.308, 4.289, 12.068], [3.513, 2.834, 6.112], [2.758, 2.685, 14.218], [10.256, 0.007, 13.342], [0.571, 7.324, 5.667], [4.574, 1.642, 6.485], [4.758, 7.742, 8.506], [0.708, 2.706, 12.086], [2.513, 0.367, 9.573], [4.827, 1.673, 10.679], [8.005, 0.836, 15.053], [0.358, 5.767, 6.106], [7.407, 2.72, 11.034], [0.8, 9.087, 10.409], [5.62, 6.753, 7.569], [9.351, 6.058, 8.632], [1.562, 5.67, 10.228], [8.802, 4.6, 9.381], [4.083, 9.208, 6.091], [3.942, 5.0, 10.315], [1.344, 5.605, 11.874], [9.804, 0.37, 7.325], [9.646, 7.371, 9.478], [4.896, 7.964, 5.367], [0.142, 5.61, 7.727], [4.504, 1.344, 8.09], [6.253, 1.244, 12.888], [3.831, 3.732, 14.859], [0.369, 1.413, 8.03], [4.37, 0.25, 5.668], [5.245, 5.056, 11.209], [9.456, 5.36, 5.371], [6.898, 6.447, 17.205], [3.315, 7.041, 8.672], [1.467, 8.524, 11.767], [5.958, 2.289, 11.733], [8.207, 6.273, 7.518], [3.06, 4.377, 6.426], [7.349, 2.369, 7.115], [4.471, 5.737, 19.026], [9.845, 5.121, 23.577], [6.348, 7.928, 23.632], [9.046, 2.422, 18.463], [1.098, 9.079, 23.201], [9.847, 10.371, 23.578], [8.095, 3.828, 23.206], [4.153, 5.285, 17.026], [1.097, 7.609, 21.811], [1.095, 5.085, 21.619], [2.845, 5.121, 23.573], [4.72, 2.264, 17.089], [6.423, 1.329, 19.995], [2.847, 1.245, 22.103], [2.57, 5.469, 12.875], [8.099, 9.078, 23.206], [6.344, 2.678, 23.633], [6.346, 1.242, 22.108], [1.096, 3.829, 23.201], [8.094, 2.358, 21.819], [8.857, 9.971, 12.787], [2.847, 6.495, 22.103], [6.531, 1.573, 16.357], [4.605, 10.334, 21.62], [6.333, 6.128, 19.862], [2.848, 7.931, 23.628], [4.602, 5.085, 21.621], [4.597, 3.829, 23.203], [4.922, 10.466, 18.272], [10.301, 1.752, 13.156], [0.781, 5.094, 19.568], [8.097, 7.608, 21.817], [4.438, 7.69, 18.301], [7.145, 3.159, 15.289], [8.096, 5.082, 21.623], [3.099, 3.58, 16.999], [0.168, 5.672, 16.306], [8.065, 6.638, 18.922], [4.599, 7.609, 21.815], [9.844, 1.243, 22.105], [7.81, 0.574, 17.711], [3.856, 3.718, 19.034], [3.094, 0.958, 20.054], [9.309, 4.677, 15.208], [8.096, 10.333, 21.623], [7.063, 10.042, 13.751], [6.346, 5.119, 23.58], [10.318, 7.566, 16.776], [10.261, 3.445, 19.632], [0.49, 10.038, 17.578], [1.095, 10.334, 21.619], [7.66, 10.137, 19.573], [9.85, 7.93, 23.629], [4.328, 9.229, 19.628], [4.6, 9.079, 23.203], [1.094, 2.358, 21.812], [1.26, 0.335, 19.266], [2.272, 9.092, 19.13], [4.541, 7.796, 15.002], [8.326, 8.567, 18.438], [6.348, 6.492, 22.107], [4.597, 2.36, 21.813], [9.846, 6.494, 22.104], [6.347, 10.369, 23.582], [2.848, 10.372, 23.571], [9.692, 0.815, 19.754], [2.845, 2.681, 23.627], [9.91, 6.482, 19.956], [4.656, 1.854, 19.121], [2.703, 6.142, 19.908], [9.847, 2.68, 23.63], [9.15, 5.234, 17.819], [3.577, 5.937, 14.662], [3.09, 1.122, 14.5], [0.74, 7.123, 12.179], [3.913, 9.725, 14.489], [1.885, 6.515, 15.707], [7.54, 8.664, 15.242], [10.406, 10.364, 14.935], [6.271, 8.899, 20.065], [5.815, 8.243, 16.548], [2.033, 1.764, 17.931], [1.762, 8.296, 17.191], [1.407, 4.741, 17.665], [9.104, 2.624, 14.881], [1.588, 2.99, 15.365], [1.437, 0.86, 16.085], [7.274, 3.156, 17.869], [7.614, 4.702, 16.517], [9.834, 2.236, 16.696], [2.618, 9.513, 15.98], [9.103, 9.45, 16.486]]}, "structure_after_r2SCAN": {"cell_angstrom": [10.5, 10.5, 29.0], "elements": "Si Si Si O O O O O Si O O O O O O O O O Si O Si O O O Si O O O O O Si O Si O O Si Si O Si Si Si O O O Si O O O Si O O Si O Si Si O O O O O O O O Si O O O Si Si O Si Si Hf O O Hf Hf O Hf O O O O O O Hf O Hf O Hf Hf O O Hf Hf O O O O Hf O O Hf O O O O Hf Hf Hf O Hf O O O O O Hf O O O O O Hf O Hf Hf O Hf O O O Hf O Hf O O O O O Hf O O O Lu O O Sc O O O O Lu O Sc O Sc O Lu O Sc O O Lu", "tags": "10100011001001011011010010101011010110001111011001101101000110010101100012212221222112122222121212221112112111221111212111212122111122222121112111111111111111111111", "positions_angstrom": [[4.738, 7.953, 11.58], [5.356, 6.507, 5.986], [3.73, 1.516, 9.482], [4.18, 5.397, 5.825], [1.628, 4.806, 5.753], [1.114, 8.47, 7.92], [2.536, 2.666, 9.429], [5.356, 3.728, 12.177], [8.049, 5.33, 6.198], [6.78, 2.412, 8.651], [5.512, 10.28, 15.223], [6.089, 2.103, 6.134], [2.906, 4.525, 8.049], [2.193, 2.587, 12.5], [0.042, 10.028, 6.121], [6.408, 4.878, 10.062], [5.197, 6.427, 12.029], [6.75, 5.894, 5.393], [2.873, 5.57, 9.262], [5.39, 9.019, 12.596], [1.043, 8.726, 6.328], [5.244, 8.095, 10.023], [2.514, 9.02, 5.769], [9.442, 9.755, 8.454], [1.346, 1.542, 9.345], [4.476, 9.098, 7.672], [3.094, 8.23, 11.756], [7.927, 3.803, 6.706], [1.106, 9.694, 12.729], [8.487, 1.21, 6.903], [7.45, 3.673, 9.704], [0.382, 1.875, 10.605], [0.017, 8.71, 9.078], [0.265, 4.233, 12.01], [3.513, 2.834, 6.112], [2.722, 2.532, 14.042], [10.205, -0.087, 13.199], [0.571, 7.324, 5.667], [4.574, 1.642, 6.485], [4.758, 7.742, 8.506], [0.657, 2.649, 12.0], [2.515, 0.36, 9.559], [4.822, 1.677, 10.648], [7.951, 0.722, 14.891], [0.358, 5.767, 6.106], [7.424, 2.706, 11.026], [0.826, 9.06, 10.388], [5.62, 6.753, 7.569], [9.351, 6.058, 8.632], [1.536, 5.646, 10.184], [8.802, 4.601, 9.378], [4.083, 9.208, 6.091], [3.931, 4.988, 10.302], [1.307, 5.544, 11.822], [9.804, 0.37, 7.325], [9.641, 7.374, 9.471], [4.896, 7.964, 5.367], [0.142, 5.61, 7.727], [4.504, 1.344, 8.09], [6.238, 1.17, 12.811], [3.777, 3.57, 14.697], [0.369, 1.413, 8.03], [4.37, 0.25, 5.668], [5.239, 5.011, 11.189], [9.456, 5.36, 5.371], [6.786, 6.314, 16.989], [3.315, 7.041, 8.672], [1.454, 8.448, 11.736], [5.967, 2.258, 11.701], [8.207, 6.273, 7.518], [3.06, 4.377, 6.426], [7.349, 2.369, 7.115], [4.32, 5.492, 18.845], [9.665, 4.85, 23.342], [6.168, 7.657, 23.397], [8.894, 2.208, 18.252], [0.919, 8.808, 22.966], [9.667, 10.1, 23.343], [7.916, 3.557, 22.971], [4.053, 5.071, 16.84], [0.917, 7.338, 21.576], [0.915, 4.814, 21.384], [2.666, 4.85, 23.338], [4.604, 2.042, 16.879], [6.237, 1.104, 19.753], [2.667, 0.974, 21.868], [2.544, 5.388, 12.795], [7.919, 8.807, 22.971], [6.164, 2.407, 23.398], [6.166, 0.971, 21.873], [0.916, 3.558, 22.966], [7.914, 2.086, 21.584], [8.83, 9.872, 12.599], [2.668, 6.224, 21.868], [6.438, 1.486, 16.132], [4.425, 10.063, 21.385], [6.182, 5.888, 19.644], [2.668, 7.66, 23.393], [4.422, 4.814, 21.386], [4.417, 3.558, 22.968], [4.782, 10.164, 18.048], [10.264, 1.653, 13.036], [0.61, 4.888, 19.33], [7.918, 7.337, 21.582], [4.281, 7.438, 18.118], [7.065, 3.059, 15.05], [7.916, 4.811, 21.388], [2.982, 3.379, 16.81], [0.076, 5.535, 16.104], [7.905, 6.47, 18.716], [4.419, 7.338, 21.58], [9.665, 0.972, 21.87], [7.673, 0.403, 17.493], [3.722, 3.474, 18.828], [2.94, 0.671, 19.839], [9.251, 4.539, 14.994], [7.916, 10.062, 21.388], [7.043, 9.928, 13.617], [6.166, 4.848, 23.345], [10.219, 7.425, 16.556], [10.14, 3.215, 19.385], [0.392, 9.869, 17.358], [0.915, 10.063, 21.384], [7.487, 9.938, 19.343], [9.67, 7.659, 23.394], [4.162, 8.961, 19.436], [4.42, 8.808, 22.968], [0.915, 2.087, 21.576], [1.105, 0.107, 19.059], [2.112, 8.859, 18.92], [4.506, 7.668, 14.888], [8.199, 8.389, 18.221], [6.168, 6.221, 21.872], [4.417, 2.088, 21.578], [9.666, 6.223, 21.869], [6.167, 10.098, 23.346], [2.668, 10.1, 23.336], [9.528, 0.577, 19.541], [2.665, 2.41, 23.392], [9.734, 6.261, 19.747], [4.462, 1.585, 18.878], [2.534, 5.898, 19.691], [9.667, 2.409, 23.395], [9.052, 5.106, 17.595], [3.565, 5.8, 14.607], [3.048, 0.969, 14.289], [0.7, 7.061, 12.135], [3.872, 9.583, 14.31], [1.826, 6.385, 15.568], [7.455, 8.542, 15.071], [10.306, 10.241, 14.786], [6.13, 8.656, 19.841], [5.723, 8.192, 16.454], [1.966, 1.553, 17.745], [1.664, 8.118, 16.973], [1.291, 4.553, 17.442], [9.031, 2.498, 14.698], [1.528, 2.803, 15.172], [1.389, 0.676, 15.886], [7.171, 3.013, 17.611], [7.538, 4.587, 16.28], [9.737, 2.083, 16.521], [2.551, 9.351, 15.778], [9.008, 9.316, 16.318]]}, "run_times": ["melt and quench of 2 cells with the learned potential PET-MAD, 64 runs (164 atoms): 2,068 to 5,318 s each on 4 vCPUs (AMD EPYC, Intel Xeon).", "r²SCAN relaxation, 128 runs (164 atoms): 130 to 958 s each on 16 vCPUs (AMD EPYC, Intel Xeon).", "HSE06 single point, 4 runs (164 atoms): 495 to 709 s each on 16 vCPUs (AMD EPYC)."]}